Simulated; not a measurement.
{"material": "amorphous Al₀.₅Si₀.₅O₁.₂₇N₀.₃₂ on monolayer MoSe₂", "family": "amorphous insulators on monolayer channels", "design": {"channel": "MoSe2", "host": "Si", "guest": "Al", "share": 0.5, "nitrogen": 0.2}, "what": "one periodic stack of amorphous Al₀.₅Si₀.₅O₁.₂₇N₀.₃₂ and monolayer MoSe₂, with two interfaces", "formula": "Al28Mo12H8N18O75Se24Si28", "method": "A stack is periodic, with one perfect trigonal prismatic sheet of 12 formula units between the two faces of a film of the insulator. The film was melted and quenched alone by the learned potential PET-MAD, with every mass set to 25 u, and four hydrogens on each face, which extra anions balance (two H₂O in an oxide). Restraints kept it within 21 Å, the anions apart, and each hydrogen on an anion near its face. That potential, with D3's dispersion, laid the sheet on the film and set the stack's height. Then r²SCAN+rVV10 relaxed its atoms for up to about eight steps at Γ, and r²SCAN at one other k-point lined up the sheet and the film's middle by the potentials at their atoms. The insulator's edges are medians over 6 cells of the glass alone, which PET-MAD quenched and r²SCAN relaxed. They are from PBE0 with 1/ε∞ of exact exchange, in one snapshot of PET-MAD's zero-point and 300 K vibrations. The sheet is cut from the 2H crystal, as r²SCAN+rVV10 relaxes that. Its edges are the free sheet's in HSE06, each moved as spin–orbit coupling moves r²SCAN's. The code is our DFT code, but for the crystal, the spin–orbit shifts and the glass's ε∞, which are VASP's.", "check_against_measurements": {"summary": "This method failed its check, against 20 barriers for holes by photoemission on MoS₂ and WS₂ of one or more layers. A change of insulator was 1.31 eV off (root mean square), where 0.5 was allowed and predicting no change gives 1.28. The values were 1.0 eV off, and the worst, one each of TiO₂ and ZnO, 2.5 eV. Three changes of channel on silica were 0.95 eV off, against 0.57. Six conduction edges by internal photoemission were from 0.4 eV too low to 1.4 eV too high. These figures are from before hydrogen was tethered to the anions in the melt. The channel's gap, which the barrier for electrons subtracts, is unchecked, as are the density, the permittivity and the bonds.", "properties": {}}, "caveats": ["The barriers rest on the dipoles of the film's faces, which the potential and the assumed amount of hydrogen set, and the standard errors leave that out. The potential feels no long-range field, and nothing keeps a film unpolarised. So a stack's barriers are for the film's middle, between faces whose own can differ by 2 eV. An insulator that is grown on a sheet may meet it quite differently, and its screening of the sheet's gap isn't included.", "A stack has a gap if r²SCAN gives it over 0.3 eV at its one k-point. The others are averaged in, and the mean is unsound if they are the majority.", "By our own rule, a cell is partly crystallised if its cations' strongest Bragg peak is over half a perfect crystal's. Glassy ones have 0.15 to 0.4 of it, and some lie between.", "The hybrid's gaps of these glasses can miss those of real films by about 2 eV either way. Silica's is 9.9 eV against a measured 8.9 (Afanas'ev and Stesmans, 2000).", "The quick quench leaves defects in some films, such as molecules of water, or silicon with under four anions."], "this_stack": {"electron_barrier_ev": 2.019, "hole_barrier_ev": 3.073, "r2scan_gap_at_one_k_point_ev": 1.993}, "mean_of_all_stacks": {"electron_barrier_ev": 1.979, "hole_barrier_ev": 3.114, "percent_with_a_gap": 93.75}, "partly_crystallised": false, "strongest_bragg_peak_of_the_cations": 0.298, "closest_pair_across_without_hydrogen": {"atoms": "Se–O", "angstrom": 3.18}, "hydrogens_on_no_anion": 0, "oxygens_with_two_or_more_hydrogens": 0, "silicons_with_under_four_anions": 0, "quench_ps": 14.1, "structure_from_learned_potential": {"lattice_angstrom": [[11.46, 0.0, 0.0], [-5.73, 9.924, 0.0], [0.0, 0.0, 25.959]], "sites_fractional": [["Mo", 0.1612, 0.6378, 0.0498], ["Se", 0.8286, 0.3048, 0.986], ["Se", 0.829, 0.303, 0.1133], ["Mo", 0.3283, 0.9725, 0.0496], ["Se", 0.9925, 0.6364, 0.9868], ["Se", 0.9951, 0.6388, 0.1138], ["Mo", 0.1626, 0.1382, 0.0489], ["Se", 0.8285, 0.8037, 0.9854], ["Se", 0.829, 0.8058, 0.1133], ["Mo", 0.3284, 0.4715, 0.0495], ["Se", 0.9952, 0.138, 0.9852], ["Se", 0.995, 0.1365, 0.112], ["Mo", 0.4961, 0.8044, 0.0499], ["Se", 0.1619, 0.4722, 0.9856], ["Se", 0.1614, 0.471, 0.1132], ["Mo", 0.4948, 0.3049, 0.0497], ["Se", 0.1615, 0.9706, 0.9854], ["Se", 0.162, 0.9726, 0.1131], ["Mo", 0.662, 0.6384, 0.0498], ["Se", 0.3293, 0.3056, 0.9853], ["Se", 0.3278, 0.3047, 0.1131], ["Mo", 0.8285, 0.9705, 0.0488], ["Se", 0.4959, 0.6383, 0.9859], ["Se", 0.4948, 0.6377, 0.1136], ["Mo", 0.6617, 0.1374, 0.0495], ["Se", 0.3309, 0.8059, 0.9873], ["Se", 0.328, 0.8047, 0.113], ["Mo", 0.8277, 0.4705, 0.0504], ["Se", 0.4955, 0.1388, 0.9857], ["Se", 0.4955, 0.1384, 0.1133], ["Mo", 0.9953, 0.8053, 0.0496], ["Se", 0.6624, 0.4714, 0.9863], ["Se", 0.661, 0.4714, 0.1137], ["Mo", 0.9958, 0.3044, 0.0493], ["Se", 0.6614, 0.9711, 0.9854], ["Se", 0.6626, 0.9706, 0.1127], ["Al", 0.6074, 0.5446, 0.667], ["O", 0.9576, 0.1792, 0.7672], ["O", 0.5556, 0.5654, 0.4375], ["N", 0.9454, 0.9103, 0.5094], ["O", 0.7436, 0.5623, 0.6195], ["O", 0.2959, 0.6261, 0.5853], ["Al", 0.9822, 0.6588, 0.3543], ["Si", 0.4942, 0.8838, 0.7836], ["Al", 0.2857, 0.9079, 0.8467], ["Si", 0.8861, 0.2921, 0.4404], ["N", 0.7415, 0.3072, 0.6452], ["Al", 0.2324, 0.1774, 0.315], ["O", 0.7199, 0.7833, 0.785], ["O", 0.7319, 0.1135, 0.5836], ["O", 0.8078, 0.1624, 0.4034], ["O", 0.8097, 0.3529, 0.7684], ["O", 0.4329, 0.924, 0.7333], ["Al", 0.7927, 0.6961, 0.8117], ["O", 0.172, 0.3619, 0.5022], ["Si", 0.2825, 0.1279, 0.5621], ["O", 0.0067, 0.0502, 0.428], ["O", 0.0506, 0.501, 0.5056], ["O", 0.5766, 0.417, 0.367], ["O", 0.4369, 0.9224, 0.8335], ["O", 0.2452, 0.2804, 0.2575], ["Si", 0.996, 0.8833, 0.2807], ["N", 0.5016, 0.036, 0.637], ["N", 0.0549, 0.0476, 0.2958], ["O", 0.4455, 0.6687, 0.4984], ["O", 0.1467, 0.8325, 0.7998], ["Si", 0.8478, 0.2233, 0.241], ["O", 0.4353, 0.3026, 0.7932], ["Si", 0.8196, 0.4364, 0.2911], ["O", 0.8763, 0.1949, 0.3011], ["N", 0.3584, 0.1609, 0.3495], ["O", 0.7046, 0.7146, 0.6847], ["O", 0.4448, 0.9194, 0.2299], ["Al", 0.2229, 0.8282, 0.4251], ["O", 0.5214, 0.3757, 0.6331], ["O", 0.4628, 0.7786, 0.6603], ["O", 0.5457, 0.2844, 0.4459], ["N", 0.5792, 0.0663, 0.316], ["O", 0.1906, 0.4291, 0.7657], ["O", 0.4267, 0.7204, 0.7798], ["O", 0.737, 0.0944, 0.6864], ["Si", 0.1598, 0.8763, 0.6379], ["O", 0.9172, 0.5532, 0.6802], ["Al", 0.9343, 0.3973, 0.6295], ["Al", 0.6604, 0.3809, 0.6036], ["Al", 0.1273, 0.5619, 0.4418], ["Al", 0.8484, 0.9629, 0.4661], ["Al", 0.9852, 0.0721, 0.3596], ["Al", 0.0628, 0.2203, 0.2751], ["Si", 0.5524, 0.4419, 0.7702], ["O", 0.8745, 0.9713, 0.7154], ["O", 0.3052, 0.3254, 0.4298], ["O", 0.0168, 0.8128, 0.331], ["N", 0.6557, 0.6823, 0.3425], ["O", 0.9227, 0.5163, 0.5836], ["Al", 0.2723, 0.1806, 0.811], ["O", 0.2788, 0.5383, 0.6859], ["O", 0.9152, 0.7365, 0.8575], ["Si", 0.6755, 0.1335, 0.6396], ["O", 0.0706, 0.865, 0.2303], ["O", 0.0133, 0.7655, 0.6145], ["Al", 0.4224, 0.0435, 0.3436], ["Si", 0.0409, 0.7156, 0.844], ["N", 0.1654, 0.7736, 0.8879], ["Al", 0.8762, 0.4932, 0.5111], ["O", 0.9735, 0.3498, 0.8448], ["O", 0.9925, 0.2531, 0.2196], ["O", 0.6916, 0.3777, 0.5359], ["O", 0.0089, 0.3946, 0.6879], ["O", 0.7703, 0.7922, 0.44], ["Si", 0.9032, 0.6141, 0.6262], ["O", 0.0269, 0.3506, 0.5894], ["Al", 0.7155, 0.4029, 0.4027], ["Si", 0.4158, 0.8909, 0.6731], ["Al", 0.4297, 0.2899, 0.399], ["N", 0.6124, 0.8518, 0.2751], ["Al", 0.0878, 0.9021, 0.7525], ["O", 0.9847, 0.5717, 0.8165], ["O", 0.1532, 0.9202, 0.4482], ["O", 0.4284, 0.9014, 0.5487], ["N", 0.2498, 0.9791, 0.5888], ["Al", 0.7907, 0.0638, 0.7436], ["O", 0.9694, 0.5512, 0.3043], ["O", 0.3194, 0.0822, 0.8545], ["O", 0.7227, 0.5051, 0.283], ["O", 0.6617, 0.5286, 0.8142], ["Si", 0.8312, 0.7458, 0.5007], ["Si", 0.7312, 0.8342, 0.3078], ["O", 0.8342, 0.8189, 0.2686], ["O", 0.2627, 0.2259, 0.6008], ["O", 0.1294, 0.9362, 0.6878], ["O", 0.7213, 0.9723, 0.4966], ["O", 0.5315, 0.7715, 0.4072], ["Al", 0.7439, 0.1694, 0.344], ["O", 0.7554, 0.3351, 0.3433], ["O", 0.3351, 0.899, 0.3764], ["Al", 0.3996, 0.3867, 0.5972], ["Si", 0.5857, 0.984, 0.2628], ["N", 0.135, 0.0691, 0.7731], ["O", 0.8098, 0.5784, 0.377], ["Al", 0.5344, 0.576, 0.5044], ["O", 0.8167, 0.3482, 0.2421], ["Si", 0.576, 0.2422, 0.5038], ["Si", 0.3757, 0.6302, 0.6359], ["N", 0.1303, 0.2555, 0.3452], ["O", 0.8895, 0.6468, 0.495], ["O", 0.8111, 0.9533, 0.3501], ["Si", 0.7437, 0.1092, 0.5218], ["N", 0.2108, 0.1396, 0.5049], ["O", 0.6478, 0.447, 0.7201], ["Si", 0.139, 0.3901, 0.7029], ["Si", 0.0413, 0.3585, 0.5288], ["O", 0.9108, 0.7712, 0.7513], ["Al", 0.3505, 0.7355, 0.5324], ["Si", 0.8808, 0.4096, 0.8238], ["O", 0.7091, 0.0914, 0.2233], ["Si", 0.0877, 0.9992, 0.4737], ["Al", 0.3647, 0.569, 0.7514], ["Al", 0.7809, 0.407, 0.7103], ["O", 0.6338, 0.1412, 0.4947], ["O", 0.2819, 0.5507, 0.4107], ["Si", 0.7949, 0.8092, 0.7299], ["O", 0.085, 0.6643, 0.4042], ["O", 0.4785, 0.513, 0.7387], ["Al", 0.0466, 0.1128, 0.7283], ["Al", 0.0691, 0.3026, 0.8105], ["Si", 0.28, 0.3095, 0.4947], ["N", 0.901, 0.232, 0.5], ["Si", 0.6291, 0.7042, 0.4061], ["O", 0.0437, 0.3856, 0.4172], ["O", 0.2566, 0.8144, 0.6557], ["N", 0.8275, 0.3981, 0.4487], ["Si", 0.6857, 0.5538, 0.3365], ["O", 0.1895, 0.2696, 0.8454], ["N", 0.2817, 0.7317, 0.4663], ["N", 0.4511, 0.1638, 0.5483], ["N", 0.4207, 0.4098, 0.5278], ["Al", 0.1889, 0.3726, 0.3976], ["O", 0.462, 0.5523, 0.6277], ["O", 0.6913, 0.6779, 0.5312], ["Si", 0.4151, 0.0141, 0.5797], ["Si", 0.3943, 0.6898, 0.4405], ["O", 0.1396, 0.2555, 0.6894], ["O", 0.6548, 0.9758, 0.7826], ["O", 0.7689, 0.3842, 0.8679], ["H", 0.4421, 0.9746, 0.2025], ["H", 0.2688, 0.2679, 0.223], ["H", 0.5559, 0.772, 0.2518], ["H", 0.0815, 0.7871, 0.2302], ["H", 0.4146, 0.1379, 0.862], ["H", 0.2019, 0.2873, 0.882], ["H", 0.1794, 0.7155, 0.9131], ["H", 0.7138, 0.4231, 0.858]]}, "structure_after_r2scan": {"lattice_angstrom": [[11.46, 0.0, 0.0], [-5.73, 9.924, 0.0], [0.0, 0.0, 25.959]], "sites_fractional": [["Mo", 0.1627, 0.6029, 0.0494], ["Se", 0.8299, 0.2698, 0.9855], ["Se", 0.8301, 0.2694, 0.1133], ["Mo", 0.3297, 0.9372, 0.0491], ["Se", 0.9937, 0.6015, 0.986], ["Se", 0.9965, 0.6035, 0.1137], ["Mo", 0.163, 0.1035, 0.0495], ["Se", 0.8295, 0.7697, 0.9856], ["Se", 0.8309, 0.7707, 0.1139], ["Mo", 0.3301, 0.4379, 0.0498], ["Se", 0.9964, 0.1033, 0.9853], ["Se", 0.9967, 0.103, 0.1137], ["Mo", 0.4981, 0.7701, 0.0501], ["Se", 0.1634, 0.4366, 0.9853], ["Se", 0.1629, 0.4371, 0.1136], ["Mo", 0.4971, 0.271, 0.0497], ["Se", 0.1626, 0.9376, 0.9854], ["Se", 0.164, 0.9373, 0.1131], ["Mo", 0.6636, 0.6033, 0.0501], ["Se", 0.33, 0.2711, 0.9857], ["Se", 0.3295, 0.2704, 0.1136], ["Mo", 0.8301, 0.9366, 0.0496], ["Se", 0.4976, 0.6038, 0.9859], ["Se", 0.497, 0.6035, 0.1143], ["Mo", 0.6636, 0.1027, 0.0496], ["Se", 0.333, 0.7704, 0.9866], ["Se", 0.3292, 0.7697, 0.1133], ["Mo", 0.8288, 0.4358, 0.0499], ["Se", 0.4973, 0.1043, 0.9853], ["Se", 0.4967, 0.1034, 0.1132], ["Mo", 0.9968, 0.7705, 0.0495], ["Se", 0.6633, 0.4372, 0.9857], ["Se", 0.6631, 0.4365, 0.1142], ["Mo", 0.997, 0.2699, 0.0496], ["Se", 0.6637, 0.9364, 0.9855], ["Se", 0.6641, 0.9365, 0.1139], ["Al", 0.6065, 0.5526, 0.6685], ["O", 0.9601, 0.1894, 0.7669], ["O", 0.5546, 0.5743, 0.4376], ["N", 0.9442, 0.9195, 0.5087], ["O", 0.7443, 0.5721, 0.6204], ["O", 0.2952, 0.6346, 0.5856], ["Al", 0.981, 0.6661, 0.3536], ["Si", 0.497, 0.8922, 0.7838], ["Al", 0.2878, 0.9132, 0.8469], ["Si", 0.8854, 0.3018, 0.4401], ["N", 0.7417, 0.315, 0.6458], ["Al", 0.2305, 0.1865, 0.3144], ["O", 0.7214, 0.7891, 0.7865], ["O", 0.7306, 0.1227, 0.5832], ["O", 0.8084, 0.172, 0.4032], ["O", 0.8096, 0.3565, 0.7684], ["O", 0.4352, 0.9331, 0.7337], ["Al", 0.7948, 0.7019, 0.8126], ["O", 0.1708, 0.3709, 0.5025], ["Si", 0.2816, 0.1364, 0.562], ["O", 0.0062, 0.0607, 0.4277], ["O", 0.0502, 0.5107, 0.5055], ["O", 0.5749, 0.4255, 0.3667], ["O", 0.4403, 0.9305, 0.8338], ["O", 0.2425, 0.287, 0.2563], ["Si", 0.9934, 0.8917, 0.2805], ["N", 0.5019, 0.0442, 0.6373], ["N", 0.0525, 0.0556, 0.296], ["O", 0.4439, 0.6772, 0.4982], ["O", 0.1487, 0.84, 0.8002], ["Si", 0.8425, 0.2273, 0.2397], ["O", 0.4354, 0.3098, 0.7936], ["Si", 0.817, 0.4421, 0.2907], ["O", 0.8721, 0.201, 0.3001], ["N", 0.3569, 0.1701, 0.3489], ["O", 0.7048, 0.7228, 0.6859], ["O", 0.4376, 0.9253, 0.2313], ["Al", 0.2208, 0.8365, 0.4244], ["O", 0.5226, 0.3854, 0.6334], ["O", 0.463, 0.7871, 0.6607], ["O", 0.544, 0.2918, 0.4457], ["N", 0.5767, 0.0729, 0.316], ["O", 0.193, 0.4372, 0.7659], ["O", 0.4296, 0.7285, 0.7795], ["O", 0.7392, 0.1011, 0.6856], ["Si", 0.1602, 0.8852, 0.6387], ["O", 0.918, 0.5591, 0.6799], ["Al", 0.9355, 0.4074, 0.6305], ["Al", 0.6622, 0.3914, 0.6042], ["Al", 0.1269, 0.5709, 0.4416], ["Al", 0.8477, 0.9717, 0.4653], ["Al", 0.9832, 0.082, 0.3591], ["Al", 0.0601, 0.227, 0.2738], ["Si", 0.5534, 0.4486, 0.7706], ["O", 0.8762, 0.979, 0.7168], ["O", 0.3037, 0.3346, 0.4294], ["O", 0.0137, 0.8187, 0.3301], ["N", 0.6544, 0.6903, 0.3424], ["O", 0.9204, 0.5237, 0.5835], ["Al", 0.2734, 0.1871, 0.8125], ["O", 0.2805, 0.5459, 0.6859], ["O", 0.9183, 0.7421, 0.8579], ["Si", 0.6761, 0.1417, 0.6396], ["O", 0.0706, 0.8779, 0.23], ["O", 0.0148, 0.773, 0.6149], ["Al", 0.4196, 0.0517, 0.3424], ["Si", 0.0433, 0.7205, 0.8437], ["N", 0.1694, 0.7736, 0.8865], ["Al", 0.8753, 0.5024, 0.5108], ["O", 0.9764, 0.3587, 0.8451], ["O", 0.9864, 0.2545, 0.2183], ["O", 0.6904, 0.3859, 0.5362], ["O", 0.0109, 0.4032, 0.6884], ["O", 0.7695, 0.8007, 0.4397], ["Si", 0.9033, 0.6223, 0.6264], ["O", 0.0273, 0.3612, 0.5896], ["Al", 0.7138, 0.4107, 0.4022], ["Si", 0.4165, 0.8998, 0.6736], ["Al", 0.428, 0.2982, 0.3987], ["N", 0.6089, 0.8582, 0.275], ["Al", 0.0889, 0.9099, 0.7535], ["O", 0.9834, 0.5778, 0.8144], ["O", 0.1523, 0.9288, 0.4484], ["O", 0.4266, 0.9086, 0.5493], ["N", 0.2495, 0.9885, 0.5897], ["Al", 0.7934, 0.0734, 0.7432], ["O", 0.9669, 0.5558, 0.3046], ["O", 0.3194, 0.0868, 0.8554], ["O", 0.7221, 0.5132, 0.2829], ["O", 0.6623, 0.5349, 0.8148], ["Si", 0.8304, 0.7554, 0.5008], ["Si", 0.7287, 0.8423, 0.3076], ["O", 0.8317, 0.827, 0.2684], ["O", 0.2638, 0.2356, 0.6008], ["O", 0.1277, 0.9437, 0.6886], ["O", 0.7215, 0.9812, 0.4965], ["O", 0.5308, 0.7806, 0.407], ["Al", 0.7416, 0.1757, 0.3438], ["O", 0.7521, 0.3412, 0.343], ["O", 0.3321, 0.9076, 0.3755], ["Al", 0.4009, 0.396, 0.5971], ["Si", 0.5809, 0.9898, 0.2627], ["N", 0.1352, 0.0765, 0.7745], ["O", 0.8089, 0.5863, 0.3768], ["Al", 0.5334, 0.5853, 0.5043], ["O", 0.8134, 0.3538, 0.2416], ["Si", 0.5751, 0.2504, 0.5037], ["Si", 0.3763, 0.639, 0.6359], ["N", 0.1283, 0.265, 0.344], ["O", 0.8885, 0.656, 0.4953], ["O", 0.8087, 0.9614, 0.3502], ["Si", 0.743, 0.118, 0.5214], ["N", 0.21, 0.149, 0.5048], ["O", 0.6493, 0.4545, 0.7207], ["Si", 0.1406, 0.3978, 0.7034], ["Si", 0.0405, 0.3683, 0.529], ["O", 0.912, 0.778, 0.752], ["Al", 0.3486, 0.7434, 0.5322], ["Si", 0.8821, 0.416, 0.8237], ["O", 0.7029, 0.0958, 0.2225], ["Si", 0.0868, 0.0087, 0.4736], ["Al", 0.3666, 0.5767, 0.7513], ["Al", 0.7816, 0.4141, 0.7111], ["O", 0.6326, 0.1493, 0.4942], ["O", 0.2809, 0.5599, 0.4103], ["Si", 0.796, 0.8167, 0.7312], ["O", 0.084, 0.6724, 0.4036], ["O", 0.4804, 0.5201, 0.738], ["Al", 0.049, 0.1212, 0.7288], ["Al", 0.0715, 0.3104, 0.8111], ["Si", 0.2792, 0.3191, 0.4944], ["N", 0.8999, 0.2422, 0.5], ["Si", 0.628, 0.7127, 0.4059], ["O", 0.0432, 0.3948, 0.4172], ["O", 0.2572, 0.8238, 0.6565], ["N", 0.8262, 0.4071, 0.4486], ["Si", 0.6848, 0.5621, 0.3363], ["O", 0.1918, 0.2774, 0.8457], ["N", 0.2813, 0.7415, 0.4658], ["N", 0.4491, 0.1703, 0.5477], ["N", 0.4201, 0.4184, 0.5276], ["Al", 0.1876, 0.3821, 0.3964], ["O", 0.4637, 0.5626, 0.6274], ["O", 0.6903, 0.6869, 0.5313], ["Si", 0.4144, 0.0224, 0.5799], ["Si", 0.393, 0.6989, 0.4401], ["O", 0.1415, 0.2634, 0.6896], ["O", 0.6578, 0.9837, 0.7822], ["O", 0.772, 0.3906, 0.8685], ["H", 0.437, 0.9738, 0.2011], ["H", 0.268, 0.2754, 0.2221], ["H", 0.5563, 0.7803, 0.2504], ["H", 0.0753, 0.7967, 0.2271], ["H", 0.4121, 0.1424, 0.8664], ["H", 0.2135, 0.3086, 0.8809], ["H", 0.1825, 0.7179, 0.9131], ["H", 0.7157, 0.4285, 0.8594]]}, "definitions": "The barrier for holes is the channel's valence edge less the insulator's, and that for electrons is the insulator's conduction edge less the channel's. By our own rule, the glass's valence edge passes over one filled level for every 20 anions, which in oxides usually puts it 0.2 to 0.7 eV under the highest, and with nitrogen can put it further. Its conduction edge passes over up to as many empty levels that are spread over fewer than ten atoms.", "run_times": ["r²SCAN and HSE06 on the channel in our DFT code, 2 runs (3 to 12 atoms): 10 to 58 s each on 16 vCPUs (AMD EPYC).", "melt, quench and vibrations of the glass with PET-MAD, 6 runs (124 atoms): 2,225 to 3,241 s each on 4 vCPUs (AMD EPYC).", "r²SCAN relaxation of the glass in our DFT code, 6 runs (124 atoms): 115 to 308 s each on 16 vCPUs (AMD EPYC, Intel Xeon).", "levels of the glass in our DFT code, once with HSE06 and twice with dielectric-dependent PBE0, 6 runs (124 atoms): 202 to 381 s each on 16 vCPUs (AMD EPYC, Intel Xeon).", "melt and quench of the film with PET-MAD, 16 runs (157 atoms): 2,456 to 3,215 s each on 4 vCPUs (AMD EPYC).", "relaxation of the sheet on the film with PET-MAD and D3, 16 runs (193 atoms): 375 to 791 s each on 4 vCPUs (AMD EPYC).", "r²SCAN+rVV10 relaxation of the stack in our DFT code, 16 runs (193 atoms): 83 to 189 s each on 16 vCPUs (AMD EPYC, Intel Xeon)."]}